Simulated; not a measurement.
{"formula": "Bi4SiSe7", "space_group": "P-3m1", "property": "spin–orbit splittings at the band edges", "method": {"name": "r²SCAN with spin–orbit coupling", "program": "dft", "known_error": "In our tests on 11 semiconductors with no atom heavier than tellurium, r²SCAN's split-off energies were typically 5% under the measured ones (in Carrier and Wei, arXiv:cond-mat/0403409), while its gaps are usually too narrow, and its spin splittings have had only one test against measurement (Sakano et al., arXiv:1205.3005)."}, "notes": ["The bands, and so the gap, were made self-consistent with spin–orbit coupling, with no atom moved.", "The crystal has an inversion, which with time reversal keeps every level twofold, so no band's spins are split.", "The remaining notes are on the crystal's structure and ground state.", "The ground state's two gaps alone don't show whether spin–orbit coupling has inverted the bands.", "Without spin–orbit coupling, the gap in r²SCAN+rVV10 of a compound of Pb, Bi or Po can be far wider than the real one, as it is in PbTe and Bi₂Te₃.", "With spin–orbit coupling a gap in r²SCAN+rVV10 is usually too narrow, unless the bands are inverted, so it needn't be nearer the real one than the gap without."], "caution": "Some of these results are doubtful; see the notes after them.", "structure": {"cell": {"a": 4.093, "c": 22.798}, "sites": [["Bi", "2d", "1/3", "2/3", 0.152], ["Bi", "2d", "1/3", "2/3", 0.4143], ["Si", "1a", 0, 0, 0], ["Se", "1b", 0, 0, 0.5], ["Se", "2c", 0, 0, 0.2214], ["Se", "2d", "1/3", "2/3", 0.655], ["Se", "2d", "1/3", "2/3", 0.9355]], "relaxed_in": "r²SCAN+rVV10", "starting_structure": "a calculated one from the Alexandria database"}, "values": {"r²SCAN_gap_without_the_coupling_eV": 0.62, "r²SCAN_gap_with_the_coupling_eV": 0.12, "valence_top_at": "A", "conduction_bottom_at": "A", "valence_spin_splitting_meV": 0, "valence_spin_splitting_coefficient_α_eV_Å": 0, "conduction_spin_splitting_meV": 0, "conduction_spin_splitting_coefficient_α_eV_Å": 0}, "ground_state": {"method": "r²SCAN+rVV10", "program": "dft", "energy_above_hull_meV_per_atom": 112, "magnetic_order": "none"}, "notes_on_the_results": {"notes": ["In so narrow a gap the coupling may have inverted the bands, which this calculation doesn't check.", "Without the coupling, neither edge is a threefold level that lies clear of the other bands, so no split-off energy is given."]}, "run_times": {"this_property": ["r²SCAN single point, 2 runs (12 atoms): 6 s (36 k-points) and 10 s (144 k-points) on 4 vCPUs (AMD EPYC).", "r²SCAN single point with band energies (12 atoms, 144 k-points, bands at 72 k-points): 12 s on 16 vCPUs (AMD EPYC).", "r²SCAN single point with band energies, 2 runs (12 atoms, 144 k-points): 12 s (bands at 12 k-points) and 13 s (bands at 20 k-points) on 4 vCPUs (AMD EPYC).", "r²SCAN+SOC single point with band energies (12 atoms, 98 k-points, with a search for the band edges over many further k-points): 16 s on 16 vCPUs (AMD EPYC).", "Together these used 10 vCPU-minutes."]}}